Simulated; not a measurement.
{"formula": "Y2CoCrO6", "space_group": "P2_1/c", "property": "magnetic ground state among collinear orders", "method": {"name": "r²SCAN+U (U = 2.3 eV on Co and 1 eV on Cr)", "program": "dft", "known_error": "On oxides and halides with a U in our tests, it told rightly whether a magnet has a net moment or is an antiferromagnet in 158 of 184, missed measured ordered moments by 0.3 μB on average, and gave an order to 10 of 11 that really have none. Its competing phases and elements may have used one too. Put on one zero, their energies agreed within 0.13 meV per atom in nine of ten, but about one magnetic run in fifty ended in another state."}, "notes": ["The moments are spins alone, and a site's is that within a sphere whose radius is about 0.4 of its atom's shortest bond.", "In our tests on oxides, the gap in r²SCAN with a U missed measured ones by 0.5 eV on average, and was about as often too wide as too narrow."], "caution": "Some of these results are doubtful; see the notes after them.", "values": {"magnetic_order": "ferromagnetic", "kind_of_order_is_decided_in_this_method": true, "net_moment_μB_per_formula_unit": 3.0, "magnetisation_T": 0.33, "site_moments_μB": {"Co": 0.1, "Cr": 2.39}, "list_of_orders": [{"order": "parallel spins", "energy_meV_per_magnetic_atom": 0}, {"order": "spins opposed in none of the Cr–Cr pairs at 5.20 Å, half at 5.31 Å and all at 7.46 Å", "energy_meV_per_magnetic_atom": 17.0}, {"order": "spins opposed in none of the Cr–Cr pairs at 5.20 Å, 1/4 at 5.31 Å and half at 7.46 Å", "energy_meV_per_magnetic_atom": 26}, {"order": "spins opposed in all of the Cr–Cr pairs at 5.20 Å, half at 5.31 Å and none at 7.46 Å", "energy_meV_per_magnetic_atom": 30}]}, "structure": {"cell": {"a": 5.2, "b": 5.484, "c": 9.079, "beta": 124.72}, "sites": [["Y", "4e", 0.2317, 0.0681, 0.7497], ["Co", "2a", 0, 0, 0], ["Cr", "2d", 0.5, 0, 0.5], ["O", "4e", 0.1398, 0.2013, 0.4478], ["O", "4e", 0.2509, 0.6965, 0.4485], ["O", "4e", 0.3482, 0.0315, 0.2466]], "relaxed_in": "r²SCAN+U (U = 2.3 eV on Co and 1 eV on Cr)", "starting_structure": "a guess, made by putting other elements into another crystal's structure, and relaxing or resizing it with learned potentials"}, "ground_state": {"method": "r²SCAN+U", "program": "dft", "energy_above_hull_meV_per_atom": 6}, "notes_on_the_results": {"notes": ["By their coarse meshes of k-points, the list's energies can be several meV off.", "This is the lowest state found from 17 collinear starts. The list's distances and energies, per Cr, are from rougher runs with fewer k-points, on the structure relaxed from parallel spins. With the two compared states relaxed and with the full k-points, the best other state of short period (spins opposed in all of the pairs at 5.20 Å, half at 5.31 Å and none at 7.46 Å) lies 28 meV per Cr higher. An order that turns over less often, as with two layers up and two down, or unevenly, as with one spin in four, lies closer to parallel spins, at +16.7 meV per Cr with the full k-points, but isn't counted as the best other state. At least one more order whose period is longer than the shortest in its direction lies closer too, and isn't counted either. The list leaves out further states, from +31 up.", "A run that starts from free atoms' orbitals, with high parallel spins, ends instead in another insulating state with moments of 3.0 μB. That lies 65 meV per atom above the lowest state that a search of the orbitals finds, with both on a starting guess that a learned potential had relaxed and DFT hadn't."]}}